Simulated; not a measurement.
{"formula": "Hf3ZrO8", "space_group": "I-42m", "property": "refractive index and optical absorption", "method": {"name": "r²SCAN by independent particles, moved to HSE06's gap, without excitons, local fields, phonons or spin–orbit coupling", "program": "dft", "known_error": "In our tests on 54 crystals with direct gaps over 1.2 eV, it missed the refractive index measured below the gap by 3% on average, while Abbe numbers were about a quarter too high, and absorption near the edge was often only half the measured."}, "notes": ["The onsets share the error of HSE06's gap. In our tests on 19 crystals other than halides to which it gave over 6 eV, HSE06 missed the measured gap, mostly an edge of absorption, by 0.65 eV on average, and was usually too narrow.", "The remaining notes are on the crystal's structure and ground state.", "The gap in r²SCAN is typically 20 to 30% too narrow, by our tests."], "values": {"refractive_index_at_long_wavelengths": 2.11, "electronic_permittivity": 4.47, "refractive_index_at_589_nm": 2.15, "refractive_index_at_589_nm_by_polarisation": {"across c": 2.18, "along c": 2.08}, "birefringence_at_long_wavelengths": 0.091, "birefringence_at_589_nm": 0.097, "abbe_number": 48, "onset_of_direct_absorption_at_1_per_μm_eV": 6.24, "onset_above_band_gap_eV": 0.08, "onset_of_direct_absorption_at_10_per_μm_eV": 6.4, "direct_absorption_at_589_nm_per_μm": 0, "efficiency_of_an_ideal_solar_cell_0.5_μm_thick_by_direct_absorption_percent": 0.0}, "structure": {"cell": {"a": 5.067, "c": 10.419}, "sites": [["Hf", "2a", 0, 0, 0], ["Hf", "4d", 0, 0.5, 0.25], ["Zr", "2b", 0, 0, 0.5], ["O", "8i", 0.2487, 0.2487, 0.0985], ["O", "8i", 0.2498, 0.2498, 0.3478]], "relaxed_in": "r²SCAN", "starting_structure": "an ordered model of a disordered alloy, made by putting other elements into a structure from the Materials Project or the Crystallography Open Database and relaxing it with the learned potential PET-OMat"}, "ground_state": {"method": "r²SCAN", "program": "dft", "energy_above_hull_meV_per_atom": 43, "magnetic_order": "none"}, "notes_on_the_results": {"notes": ["Every transition is moved up by 1.13 eV, which makes the least direct gap 6.19 eV, as in HSE06. The band gap in HSE06 is 6.15 eV, and without phonons nothing is absorbed between the two.", "The transition across r²SCAN's least direct gap, at Γ, is weak: its Kane energy 2|p|²/m is 0.01 eV, as a mean over polarisations (0.00 across c and 0.04 along c). That is summed over the 2 transitions within about 0.03 eV of the lowest. The first transition at that point whose mean Kane energy is 1 eV or more lies 0.05 eV higher.", "Some polarisation reaches 1 per μm at 6.23 eV, and at 6.39 eV all of them do, a spread of 0.16 eV. By axis, it is first reached at 6.23 eV across c and 6.39 eV along c.", "Up to 13 eV, the mean ε₂, smoothed, has peaks of 6.1 at 8.1 eV and 9.0 at 9.8 eV."]}, "run_times": {"this_property": ["HSE06 single point with band energies (12 atoms, 75 k-points, bands at 6 k-points): 18 s on 16 vCPUs (AMD EPYC).", "r²SCAN single point with independent-particle optics, 2 runs (12 atoms, 128 k-points): 17 s (1 k-point for the optics, 42 empty bands) and 2.4 min (52 empty bands) on 4 vCPUs (AMD EPYC).", "Together these used 16 vCPU-minutes."]}}